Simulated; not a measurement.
{"formula": "Ra2CuO3", "space_group": "Immm", "property": "refractive index and optical absorption", "method": {"name": "r²SCAN by independent particles, moved to HSE06's gap, without excitons, local fields, phonons or spin–orbit coupling", "program": "dft", "known_error": "We have no test on magnets, and in our tests on 54 other crystals with direct gaps over 1.2 eV, it missed the refractive index measured below the gap by 3% on average."}, "notes": ["The onsets share the error of HSE06's gap. In our tests on nine magnetic oxides of copper, HSE06's gap was always wider than the measured one, by 1.4 eV on average.", "The remaining notes are on the crystal's structure and ground state.", "Nearly all the compounds of Ra from which the hull is built are copies of like elements' compounds, so a missing competing phase is likelier than usual.", "r²SCAN can choose the wrong magnetic order, or give one to a crystal that really has none."], "caution": "Some of these results are doubtful; see the notes after them.", "structure": {"cell": {"a": 3.925, "b": 4.203, "c": 13.406}, "sites": [["Ra", "4i", 0, 0, 0.3551], ["Cu", "2a", 0, 0, 0], ["O", "2d", 0.5, 0, 0.5], ["O", "4i", 0, 0, 0.1426]], "relaxed_in": "r²SCAN", "starting_structure": "a guess, made by putting other elements into another crystal's structure, with its cell estimated from like compounds, by learned potentials and a fit to DFT's volumes"}, "values": {"refractive_index_at_long_wavelengths": 2.29, "electronic_permittivity": 5.24, "refractive_index_at_589_nm": 2.58, "refractive_index_at_589_nm_by_polarisation": {"along a": 1.99, "along b": 3.37, "along c": 2.14}, "birefringence_at_long_wavelengths": 0.8, "birefringence_at_589_nm": 1.378, "abbe_number": null, "onset_of_direct_absorption_at_1_per_μm_eV": 2.92, "onset_above_band_gap_eV": 0.42, "onset_of_direct_absorption_at_10_per_μm_eV": 2.92, "direct_absorption_at_589_nm_per_μm": 0, "efficiency_of_an_ideal_solar_cell_0.5_μm_thick_by_direct_absorption_percent": 4.7}, "ground_state": {"method": "r²SCAN", "program": "dft", "energy_above_hull_meV_per_atom": 0, "magnetic_order": "antiferromagnetic"}, "notes_on_the_results": {"notes": ["Every transition is moved up by 1.98 eV, which makes the least direct gap 2.92 eV, as in HSE06. The band gap in HSE06 is 2.50 eV, and without phonons nothing is absorbed between the two.", "The transition across r²SCAN's least direct gap is allowed: its Kane energy 2|p|²/m is 1.14 eV, as a mean over polarisations (0.01 along a, 3.4 along b and 0.00 along c).", "Some polarisation reaches 1 per μm at 2.92 eV, and at 4.28 eV all of them do, a spread of 1.36 eV. By axis, it is first reached at 4.28 eV along a, 2.92 eV along b and 2.92 eV along c.", "Up to 10 eV, the mean ε₂, smoothed by 0.1 eV, has peaks of 17 at 3.0 eV, 1.7 at 4.5 eV and 4.3 at 5.8 eV.", "The mean index rises by 0.4578 from 656 to 486 nm, for an Abbe number of 3.4, which doesn't count, since with phonons the crystal would absorb some of that light across its indirect gap.", "Sunlight (AM1.5G) offers 6.2 mA/cm² above the band gap of 2.50 eV, of which a film 500 nm thick on a mirror, with no reflection at its front, absorbs 2.3 by direct transitions. With only the radiative loss of a perfect absorber with that gap, a film's efficiency would be 4.7%. With so indirect a gap a real film also absorbs with a phonon's help, as silicon does, and could be far more efficient. That is as uncertain as the absorption near the edge.", "The shift exceeds the gap that it corrects, so the strength of the absorption near the edge is uncertain. Where that absorption is strong, the index is uncertain too, even at long wavelengths. In a magnet one shift for all transitions is crude, and those within an ion's own shell, which colour many such crystals, are missing.", "The remaining notes are on the crystal's structure and ground state.", "Without a U, the gap in r²SCAN of a compound with moments on an open d shell can be several times too narrow."]}, "run_times": {"this_property": ["HSE06 single point with band energies (12 atoms, 36 k-points, bands at 7 k-points, spin-polarised): 33 s on 32 vCPUs (Intel Xeon).", "r²SCAN single point with independent-particle optics, 2 runs (12 atoms, 200 k-points, spin-polarised): 40 s (1 k-point for the optics, 37 empty bands) and 27 min (64 empty bands, k·p interpolation between the k-points) on 16 vCPUs (Intel Xeon).", "Together these used 7.7 vCPU-hours."]}}